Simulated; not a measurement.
{"formula": "HfMo5", "space_group": "Cmmm", "property": "relaxed structure and formation energy", "method": {"name": "r²SCAN", "program": "dft", "known_error": "On alloys and other crystals with few anions or none in our tests, it missed measured formation enthalpies by 0.05 eV per atom and volumes by 1.5% on average. Its competing phases and elements may have used any of our builds. Put on one zero, their energies agreed within 0.13 meV per atom in nine of ten, but about one magnetic run in fifty ended in another state."}, "notes": ["A learned potential took the relaxation's first steps, and DFT finished it. No distortion of lower symmetry was looked for, except any that an order of spins or orbitals brings, so the crystal may be unstable against one.", "The values with spin–orbit coupling rest on a further run, with no atom moved. All the others leave it out.", "The hull is built from a list of measured and predicted phases of these elements, in the same method. Most of those were relaxed by a learned potential and then loosely by DFT, which in a few left the potential's cell as it was.", "In our tests the cohesive energies of 22 transition metals missed by 0.4 eV per atom on average, and a compound carries its elements' errors in proportion.", "The states at the Fermi level are averaged over about 0.1 eV.", "A label such as Mo1 counts that element's sites, in the structure's order.", "The formation energy is relative to hcp Hf and bcc Mo.", "Our list of phases has no other structure of this formula, so none was compared."], "values": {"formation_energy_eV_per_atom": -0.029, "energy_above_hull_meV_per_atom": 53, "cohesive_energy_eV_per_atom": 5.78, "band_gap_eV": 0.0, "states_at_fermi_level_per_eV_per_atom": 0.55, "unenhanced_sommerfeld_coefficient_mJ_per_K2_per_mol_of_atoms": 1.3, "density_g_per_cm3": 11.15, "volume_Å3_per_atom": 16.35, "magnetic_order": "none", "formation_energy_with_spin_orbit_eV_per_atom": -0.032, "band_gap_with_spin_orbit_eV": 0.0, "states_at_fermi_level_with_spin_orbit_per_eV_per_atom": 0.55, "dimensions_of_bonding": 3, "is_polar": false, "nearest_neighbours_Å": {"Mo–Mo": 2.68, "Hf–Mo": 2.78}, "neighbours": {"Hf": "12 Mo (4 at 2.78, 4 at 2.83 and 4 at 3.21 Å) and 2 Hf at 3.19 Å", "Mo1": "10 Mo (4 at 2.77, 2 at 3.19 and 4 at 3.26 Å) and 4 Hf at 2.78 Å", "Mo2": "12 Mo (8 at 2.68 to 2.78 and 4 at 3.19 Å) and 2 Hf at 3.21 Å", "Mo3": "12 Mo at 2.68 to 3.26 Å and 2 Hf at 2.83 Å"}, "lowest_mixture_of_other_formulas": [{"formula": "HfMo2", "space_group": "Fd-3m", "share_of_atoms": 0.5, "formation_energy_eV_per_atom": -0.166, "structure_is_from": "the Materials Project"}, {"formula": "Mo", "share_of_atoms": 0.5}], "energy_above_that_mixture_meV_per_atom": 53}, "structure": {"cell": {"a": 4.547, "b": 13.513, "c": 3.192}, "sites": [["Hf", "2a", 0, 0, 0], ["Mo", "2c", 0.5, 0, 0.5], ["Mo", "4i", 0, 0.3328, 0], ["Mo", "4j", 0, 0.1731, 0.5]], "relaxed_in": "r²SCAN", "before_relaxation": {"source": "a calculated one from the Alexandria database", "space_group": "Cmmm", "cell": {"a": 4.555, "b": 13.58, "c": 3.205}, "sites": [["Hf", "2a", 0, 0, 0], ["Mo", "2c", 0.5, 0, 0.5], ["Mo", "4i", 0, 0.3327, 0], ["Mo", "4j", 0, 0.1726, 0.5]]}}, "notes_on_the_results": {"notes": ["No lower state came from starting with parallel spins."]}, "run_times": {"relaxation_and_ground_state": ["The learned potential PET-MAD, first guess at the structure, which DFT may not use (6 atoms): 12 s on 4 vCPUs (Intel Xeon).", "r²SCAN single point, 5 runs (6 atoms): from 8 s (105 k-points, spin-polarised) to 18 s (936 k-points) on 4 vCPUs (AMD EPYC), summing to 61 s.", "r²SCAN relaxation (6 atoms, 384 k-points, 6 steps): 18 s on 4 vCPUs (AMD EPYC).", "r²SCAN relaxation (6 atoms, 936 k-points, 5 steps): 15 s on 16 vCPUs (AMD EPYC).", "r²SCAN single point with band energies (6 atoms, 432 k-points, bands at 359 k-points): 9 s on 16 vCPUs (AMD EPYC).", "r²SCAN single point with density of states (6 atoms, 243 k-points, 1,944-point k-mesh for the density of states): 10 s on 4 vCPUs (AMD EPYC).", "r²SCAN+SOC single point with density of states (6 atoms, 243 k-points, 1,944-point k-mesh for the density of states): 19 s on 16 vCPUs (AMD EPYC).", "Together these used 18 vCPU-minutes."]}}